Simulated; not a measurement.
{"formula": "ZrIn3", "space_group": "I4/mmm", "property": "optical response and colour of a metal", "method": {"name": "r²SCAN", "program": "our DFT code", "known_error": "In our tests on 21 metals, its reflectance near 633 nm missed the measured one by 4 percentage points in the median, but by 19 to 28 in copper, TiN and AuAl₂, and in an earlier test by 38 in VN."}, "notes": ["The spectrum is that of independent particles, without local fields or spin–orbit coupling. The free electrons' damping isn't calculated, but taken as 0.1 eV. The transitions between bands are smeared by 0.1 eV, and their lifetimes, which would smooth peaks and dips, are left out.", "A reflectance is a flat surface's at normal incidence, and the colour is that of its mirror reflection in daylight. They and ε are means over polarisations. The film is free-standing and has that mean ε, and the sunlight is AM1.5G. The sphere is far smaller than the wavelength, and a value for a range is a mean over photon energy.", "The lowest plasmon is taken as the first energy at which ε₁ rises through zero with an ε₂ under 2, or under 5 if that zero is sharp. The strongest peak of energy loss can lie far higher. Over 8 eV ε₁ often grazes zero, so the plasmon can be many eV wide, and another zero could have counted. Its energy hasn't been tested against measurement."], "caution": "The crystal's structure or ground state is in some doubt; see the notes after the results.", "structure": {"cell": {"a": 4.255, "c": 9.888}, "sites": [["Zr", "2a", 0, 0, 0], ["In", "2b", 0, 0, 0.5], ["In", "4d", 0, 0.5, 0.25]], "relaxed_in": "r²SCAN", "starting_structure": "a calculated one from the Materials Project"}, "values": {"unscreened_plasma_energy_of_free_electrons_eV": 4.48, "least_unscreened_plasma_energy_over_polarisations_eV": 4.23, "polarisation_of_plasmon_and_onset": "none, as they are those of the mean ε", "lowest_plasmon_eV": 12.84, "interband_onset_eV": null, "reflectance_percent": {"450 nm": 62, "550 nm": 61, "633 nm": 56, "650 nm": 56}, "permittivity_at_633_nm": {"ε1": 19, "ε2": 31}, "interband_ε2": {"0.5 eV": 16, "0.75 eV": 16, "1 eV": 12, "1.25 eV": 17, "1.5 eV": 22, "2 eV": 32, "3 eV": 27, "5 eV": 9.3}, "colour_CIELAB": {"L*": 82, "a*": -3, "b*": -2, "C*": 3}, "sunlight_absorbed_by_an_opaque_piece_percent": 44, "daylight_through_a_10_nm_film_percent": 11, "width_of_hyperbolic_range_eV": 0.0, "absorption_of_a_small_sphere_in_water_um2_per_um3": {"400 to 700 nm": 7.8, "700 to 1350 nm": 3.7}, "mean_interband_ε2_from_800_to_2500_nm": 16}, "ground_state": {"method": "r²SCAN", "program": "our DFT code", "energy_above_hull_meV_per_atom": 0, "magnetic_order": "none"}, "notes_on_the_results": {"notes": ["The free electrons' plasma energy is 4.48 eV (4.6 across c and 4.2 along c). The mean ε₁ first rises through zero at 0.88 eV, but with an ε₂ of 16 that is too damped to count as a plasmon. The lowest zero that is sharp, or has little loss, is the plasmon at 12.84 eV.", "Up to 8 eV, the mean ε₂ of the transitions between bands has a local peak of 37 at 2.3 eV. It is already over 1 at 0.3 eV, the lowest energy that is looked at, so no onset is given. A clear window, in which it stays under 1 just above the plasmon, is looked for only where the plasmon lies under 5 eV.", "At 633 nm, depending on the polarisation, it reflects 55% across c and 58% along c, a contrast of 3 points.", "Between 0.5 and 5 eV, a small sphere of it in water absorbs with its most prominent peak at 0.92 eV, where its cross-section for each volume is 5.4 μm² per μm³ and ε is 0.75 + 16i for the polarisation that absorbs most. By 5 eV that cross-section has risen further, to 47. The sphere's plasmon needs ε₁ near −3.5 and a small ε₂.", "From 2.28 eV to 2.62 eV, ε₁ is negative for one polarisation and positive for another, and that is the widest of several such stretches. But to count as hyperbolic it has to be larger in size than ε₂ in both, and no such range is 0.05 eV wide. Within that stretch it comes nearest at 2.43 eV, where ε is 7.2 + 40i across c and −5.6 + 30i along c.", "The remaining notes are on the crystal's structure and ground state.", "Only estimates put some other structures of this formula higher, so one may still be lower. They rest partly on a stored DFT result in ABINIT's r²SCAN, shifted by a fit to the scale of our DFT code's r²SCAN, and partly on a structure that a learned potential relaxed, and DFT didn't."]}, "run_times": {"this_property": ["Our DFT code, r²SCAN single point with independent-particle optics (4 atoms, 600 k-points, 31 empty bands): 3.6 min on 4 vCPUs (Intel Xeon)."]}}